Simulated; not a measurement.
{"formula": "Sr6PtAu2", "space_group": "P2_1/c", "property": "Mössbauer parameters", "of": {"nucleus": "197Au"}, "method": {"name": "r²SCAN", "program": "dft", "known_error": "Those of linear gold(I) were 11 to 38% too small, and those of square-planar gold(III) up to 1.9 mm/s off, most of all where the measured one is near zero."}, "notes": ["Spin–orbit coupling is left out, which can move the gradients at and beside Pt and Au. In our tests it moved some heavy elements' by next to nothing, and Bi's in Bi₂Se₃ by over half.", "The line was fitted to shifts from −1.47 to +2.45 mm/s, so one outside that range may be further off."], "structure": {"cell": {"a": 7.493, "b": 8.141, "c": 13.049, "beta": 121.18}, "sites": [["Sr", "4e", 0.0803, 0.0544, 0.2428], ["Sr", "4e", 0.2489, 0.6861, 0.0794], ["Sr", "4e", 0.3858, 0.1776, 0.0647], ["Pt", "2a", 0, 0, 0], ["Au", "4e", 0.3165, 0.1104, 0.7658]], "relaxed_in": "r²SCAN", "starting_structure": "a calculated one from the Alexandria database"}, "values": {"sites": {"Au": {"isomer_shift_mm_per_s": null, "quadrupole_splitting_mm_per_s": -0.89, "Vzz_1e21_V_per_m2": -8.11, "asymmetry": 0.49, "Vzz_axis": "at 89° to its shortest bond (to Sr)"}}}, "ground_state": {"method": "r²SCAN", "program": "dft", "energy_above_hull_meV_per_atom": 17, "magnetic_order": "none"}, "notes_on_the_results": {"notes": ["The parameters are for atoms at rest. Velocities are for the γ ray of 77.3 keV. The splitting has the sign of eQVzz, for the ground level's tabulated quadrupole moment Q of +547 mb (Stone, IAEA, INDC(NDS)-0833, 2021).", "At Au the isomer shift comes out as +7.28 mm/s.", "By Löwdin's projections in the DFT code, Au's d orbitals hold 9.71 electrons, and dxy + dx²−y² − (dxz + dyz)/2 − dz² is −0.01, with z along the axis of Vzz. These counts move charge from anions to cations, so they compare only between sites with like neighbours, and to about 0.03 electron. A positive imbalance makes Vzz more positive, but uneven p orbitals, which aren't counted, often outweigh it.", "The isomer shift is against a source in Pt, from the density at the nucleus by a straight line that is fitted to the measured shifts of 12 sites. It misses those by nearly a fifth of their range, so the shift isn't given as a value."]}, "run_times": {"this_property": ["r²SCAN single point with electric field gradients (18 atoms, 280 k-points): 2.1 min on 16 vCPUs (Intel Xeon).", "r²SCAN single point with electric field gradients on a coarser k-mesh as a check (18 atoms, 126 k-points): 2.5 min on 4 vCPUs (Intel Xeon).", "r²SCAN single point (18 atoms, 126 k-points): 76 s on 16 vCPUs (Intel Xeon).", "Together these used 64 vCPU-minutes."]}}